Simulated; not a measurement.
{"formula": "Rb2KInH6", "space_group": "Fm-3m", "property": "relaxed structure and formation energy", "method": {"name": "r²SCAN", "program": "dft", "known_error": "On compounds other than oxides and halides in our tests, it missed measured formation enthalpies by 0.06 eV per atom and volumes by 1.6% on average. Its competing phases and elements may have used any of our builds. Put on one zero, their energies agreed within 0.13 meV per atom in nine of ten, but about one magnetic run in fifty ended in another state."}, "notes": ["A learned potential took the relaxation's first steps, and DFT finished it. No distortion of lower symmetry was looked for, except any that an order of spins or orbitals brings, so the crystal may be unstable against one.", "The hull is built from a list of measured and predicted phases of these elements, in the same method. Most of those were relaxed by a learned potential and then loosely by DFT, which in a few left the potential's cell as it was.", "The formation energy leaves out zero-point energy, which matters with so much hydrogen.", "The formation energy is relative to bcc Rb, bcc K, tetragonal In and H₂ molecules.", "Our list of phases has no other structure of this formula, so none was compared.", "The gap in r²SCAN is typically 20 to 30% too narrow, by our tests."], "structure": {"cell": {"a": 8.975}, "sites": [["Rb", "8c", 0.25, 0.25, 0.25], ["K", "4a", 0, 0, 0], ["In", "4b", 0.5, 0.5, 0.5], ["H", "24e", 0.2824, 0, 0]], "relaxed_in": "r²SCAN", "before_relaxation": {"source": "a calculated one from the Alexandria database", "space_group": "Fm-3m", "cell": {"a": 8.969}, "sites": [["Rb", "8c", 0.25, 0.25, 0.25], ["K", "4a", 0, 0, 0], ["In", "4b", 0.5, 0.5, 0.5], ["H", "24e", 0.281, 0, 0]]}}, "values": {"formation_energy_eV_per_atom": -0.178, "energy_above_hull_meV_per_atom": 28, "cohesive_energy_eV_per_atom": 2.05, "band_gap_eV": 2.43, "gap_is_direct": false, "least_direct_gap_eV": 2.74, "density_g_per_cm3": 3.04, "volume_Å3_per_atom": 18.07, "magnetic_order": "none", "dimensions_of_bonding": 3, "is_polar": false, "nearest_neighbours_Å": {"In–H": 1.95, "K–H": 2.53, "Rb–H": 3.19}, "neighbours": {"Rb": "12 H at 3.19 Å [RbH₁₂ cuboctahedron]", "K": "6 H at 2.53 Å [KH₆ octahedron]", "In": "6 H at 1.95 Å [InH₆ octahedron]", "H": "1 In at 1.95 Å, 1 K at 2.53 Å and 4 Rb at 3.19 Å"}, "shortest_distances_of_other_pairs_Å": {"Rb–K": 3.89, "Rb–In": 3.89}, "lowest_mixture_of_other_formulas": [{"formula": "RbInH2", "space_group": "Cmcm", "share_of_atoms": 0.4, "formation_energy_eV_per_atom": -0.24, "structure_is_from": "OQMD"}, {"formula": "KH", "space_group": "Fm-3m", "share_of_atoms": 0.2, "formation_energy_eV_per_atom": -0.292, "structure_is_from": "the Materials Project"}, {"formula": "RbH", "space_group": "Fm-3m", "share_of_atoms": 0.2, "formation_energy_eV_per_atom": -0.257, "structure_is_from": "the Materials Project"}, {"formula": "H2", "share_of_atoms": 0.2}], "energy_above_that_mixture_meV_per_atom": 28}, "notes_on_the_results": {"notes": ["No moments survive from a start with parallel spins.", "The band gap is indirect, from W to Γ. The least direct gap lies at Γ."]}, "run_times": {"relaxation_and_ground_state": ["The learned potential PET-MAD, first guess at the structure, which DFT may not use (10 atoms): 15 s on 4 vCPUs (AMD EPYC).", "r²SCAN single point, 2 runs (10 atoms): 6 s (6×6×6 k-mesh) and 7 s (4×4×4 k-mesh, spin-polarised) on 4 vCPUs (Intel Xeon).", "r²SCAN relaxation (10 atoms, 4×4×4 k-mesh, 4 steps): 7 s on 4 vCPUs (Intel Xeon).", "r²SCAN single point with band energies, 2 runs (10 atoms, 4×4×4 k-mesh): 6 s (bands at 33 k-points) and 7 s (bands at 12 k-points) on 4 vCPUs (Intel Xeon).", "Together these used 3.2 vCPU-minutes."]}}